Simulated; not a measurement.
{"reaction": "[Zn(NH₃)₂(H₂O)₄]²⁺ + NH₃ ⇌ [Zn(NH₃)₃(H₂O)₃]²⁺ + H₂O", "what": "Binding of NH₃, to give Zn(II) with 3 × ammonia, at a net charge of +2", "ligand": {"name": "ammonia", "as_a_neutral_molecule": "NH₃", "SMILES_without_its_movable_protons,_and_with_its_donors_numbered": "[NH3:1]"}, "about": "An equilibrium in water at 25 °C and infinite dilution, of the sort that decides what wet etches, cleans and polishes dissolve and keep in solution. A complex here has one central atom, and is given in its lowest form found, with whatever number of bound waters that has. Ions and ligands are crossed to fill series, so many of these species would really precipitate, polymerise or react further, or form too slowly to be seen, and none of that is considered.", "series": ["Binding of NH₃, to give M(II) with 3 × ammonia, at a net charge of +2", "Binding of L, with a charge of 0, to give Zn(II) with 3 × L, at a net charge of +2", "Binding of NH₃, to give Zn(II) with n × ammonia, at a net charge of +2"], "method": {"solvent": "There are two models of the water, both inside a continuum. The fuller one gives each solute 12 explicit outer waters, beyond any that are bound to its centre. The other has no outer waters. The continuum has no hydrogen bonds, and hydrates small or highly charged ions too weakly, so without outer waters a reaction that neutralises charge is often too favourable by many powers of ten.", "structures": "The learned potential OrbMol-v2, with a cheap continuum and corrections from DFT, searched the number of bound waters, the donors, the protons' places, the shape and the conformation. The lowest forms were then relaxed in B3LYP-D4 by PySCF, in C-PCM water with SMD's radii, with def2-SVP on H to F, def2-TZVP on heavier atoms (less the main groups' f functions), and diffuse functions on N, chalcogens and halogens. They were ranked by their free energy in ωB97M-V, the main method, less 8 kJ/mol for each bound water, which is our estimate of its gain from outer waters. The lowest was given outer waters, as were any close second and any likely form with one or two more bound waters, which may last only among outer ones. The lowest of those was then taken, by that method and the potential's vibrations, or by DFT's own where those were in doubt. It's used in every method. The model with no outer waters uses the form from which that cluster was begun, which needn't be its own lowest. Except under its clusters, a species is described below as it is with no outer waters.", "outer_waters": "The learned potential searched about 250 arrangements of the outer waters on that form, and B3LYP-D4 relaxed the whole of the likeliest cluster in which the solute keeps its protons and ligands. Its vibrations are from one-sided differences of DFT's forces, less the potential's estimate of their anharmonic error. A solute X has the chemical potential of X(H₂O)₁₂, less that of (H₂O)₁₂ at a twelfth of the liquid's concentration. One minimum so stands for the liquid's many arrangements. Bound waters may come off as it relaxes, which leaves more than 12 outer ones, and those further ones are subtracted at water's own chemical potential. The solute's conformation isn't searched again among the waters, so it may keep an inner hydrogen bond that they would really open. A free ligand, or an ion with only water's ligands, usually has the mean of two or three independent searches. Any CCSD(T) value with outer waters is ωB97M-V's, plus what CCSD(T) changes in the reaction without them, in which each proton is for this counted as H₃O⁺ less H₂O. There is none if a species has another form among the waters.", "free_energies": "All methods share the terms for nuclear motion: a rigid rotor with B3LYP-D4's unscaled harmonic vibrations, from differences of its forces, with Grimme's free-rotor entropy for modes under about 100 cm⁻¹. Small imaginary wavenumbers, which waters' nearly free turns often give, count as real. The terms include the spin's multiplicity and the symmetry number, which for a complex and its clusters is that of its donors on the nearest ideal polyhedron, halved if it's chiral and its ligand isn't. A linear complex has the whole molecule's, if that is larger. Other forms, conformers and orbital degeneracy aren't counted. Solutes are at 1 mol/L, and water is the pure liquid.", "energies": "Final energies are single points by PySCF, in the def2-TZVPD basis with density fitting, in SMD's continuum of water at 25 °C, with SMD18's radii for Br and I and at least 2 Å for each metal. Elements past Kr have def2's scalar-relativistic core potentials, and there is no other relativity, no spin–orbit coupling and no counterpoise correction. The second continuum is C-PCM, with 1.2 times the van der Waals radii (1.32 Å for H, and at least 2.4 Å for metals) and no surface tensions. The values in a vacuum are on the same structures. There most ions with two or more negative charges don't bind their last electrons, which only the basis holds in. CCSD(T) is a composite estimate of its basis limit in a vacuum, with ωB97M-V's solvation energy added: Hartree–Fock in quadruple zeta, MP2's correlation extrapolated from triple and quadruple zeta (both by PySCF), and Psi4's DLPNO-CCSD(T) less its local MP2 in triple zeta, with its normal cut-offs, but for a tight one on pairs and looser ones on triples. The bases are jun-cc-pV(n+d)Z for H, B to F and Al to Cl, cc-pwCVnZ for the d block, and aug-cc-pwCVnZ less its highest diffuse shell for the heavier p block, with core potentials from Cu on. The d block's outer cores and the heavier p block's d shells are correlated, and other cores are frozen. On 14 small reactions of ours, the local approximation was 0.014 eV (0.6% of their mean size) from canonical CCSD(T) on average, and at most 0.04 eV (3%), and bound every complex a little too weakly.", "water": "With outer waters, a water molecule's chemical potential is the step from (H₂O)₁₂ to (H₂O)₁₃, by the means of about 16 searches of each. Without them, it's that of one molecule in the continuum, at 55.34 mol/L.", "properties": "Charges, spins and Wiberg's bond orders are of ωB97M-V's orbitals in SMD, in intrinsic atomic orbitals that are built on the free atoms' Hartree–Fock orbitals. The frontier levels are that calculation's too, where the lowest empty one is often a diffuse state, and the dipole is about the centre of mass.", "tests": "Of 464 species that were searched again with twice the starts, 13 came out over 14 kJ/mol lower with outer waters, which is 2.5 powers of ten in a constant, and 13 as much higher. The largest fall was 25 kJ/mol. Of 925 searches of outer waters on ions that had several, 1 ended over 25 kJ/mol above their middle one, or the lower of two. Such a stray is left out, but wouldn't be noticed in a complex with a ligand, which nearly always has only one. In 189 reactions with no outer waters, ωB97M-V/def2-QZVPPD was 2.9 kJ/mol from the main method on average (4.2% of their free energies' mean size). In 189 reactions with no outer waters, ωB97M-V by Psi4 was 0.9 kJ/mol from the main method on average (1.3% of their free energies' mean size).", "runs": "The runs below include those on rival forms, whose warnings needn't apply to the forms that are used."}, "results": [{"model": "with 12 outer waters", "equation": "[Zn(NH₃)₂(H₂O)₄]²⁺ + NH₃ ⇌ [Zn(NH₃)₃(H₂O)₃]²⁺ + H₂O", "known_error": "Against 553 binding constants that were measured, or follow from measured constants, ωB97M-V's values with 12 outer waters were 2.5 powers of ten off on average (50% of their mean size), with a mean error of +1.8. The other methods' average misses were: PBE0-D3(BJ) 3.3, r²SCAN-D4 2.9, CCSD(T) 2.5 (on 131). Between like-charged cases that differ only in the ion or the ligand, the 2741 changes were off by 67% of their measured mean size, and 92% of the 1754 of a power of ten or more had the right sign. Within one oxidation state, the 2708 changes were off by 67% of their measured mean size, and 92% of the 1736 of a power of ten or more had the right sign. The check of ωB97M-V, whose marks were 2 powers of ten, 50% and 85%, was missed. For the 270 with a ligand that we class, like this one, as binding by one donor, the mean error was +0.3, with a standard deviation of 1.9. For the 78 with this case's charges, the mean error was +2.4, with a standard deviation of 1.8. For the 45 with this ion, the mean error was +2.7, with a standard deviation of 2.1. For the 23 with this ligand, the mean error was +1.3, with a standard deviation of 1.1.", "scatter": "Independent searches of one solute's outer waters scatter by about 6 kJ/mol, which here is a standard deviation of about 1.5 in the value.", "log₁₀ K of binding": {"ωB97M-V": 2.9, "PBE0-D3(BJ)": 2.3, "r²SCAN-D4": 2.1, "CCSD(T)": 3.0}, "agreement": "The 4 methods agree in sign, and span 0.9, or 31% of ωB97M-V's value. They share the structures and the model of the water, whose errors aren't in that spread."}, {"model": "with no outer waters", "equation": "[Zn(NH₃)₂(H₂O)₄]²⁺ + NH₃ ⇌ [Zn(NH₃)₃(H₂O)₃]²⁺ + H₂O", "known_error": "Against 553 binding constants that were measured, or follow from measured constants, ωB97M-V's values with no outer waters were 9.3 powers of ten off on average (185% of their mean size), with a mean error of +9.3. The other methods' average misses were: PBE0-D3(BJ) 10.0, r²SCAN-D4 10.1, LC-ωPBE-D3(BJ) 10.4, CCSD(T) 9.1 (on 188). Between like-charged cases that differ only in the ion or the ligand, the 2741 changes were off by 121% of their measured mean size, and 93% of the 1754 of a power of ten or more had the right sign. Within one oxidation state, the 2708 changes were off by 120% of their measured mean size, and 93% of the 1736 of a power of ten or more had the right sign. The check of ωB97M-V, whose marks were 2 powers of ten, 50% and 85%, was missed. For the 270 with a ligand that we class, like this one, as binding by one donor, the mean error was +6.9, with a standard deviation of 5.1. For the 78 with this case's charges, the mean error was +4.3, with a standard deviation of 3.5. For the 45 with this ion, the mean error was +8.0, with a standard deviation of 5.3. For the 23 with this ligand, the mean error was +3.0, with a standard deviation of 1.5.", "log₁₀ K of binding": {"ωB97M-V": 4.3, "PBE0-D3(BJ)": 4.9, "r²SCAN-D4": 4.3, "LC-ωPBE-D3(BJ)": 5.1, "CCSD(T)": 4.4}, "agreement": "The 5 methods agree in sign, and span 0.8, or 19% of ωB97M-V's value. They share the structures and the model of the water, whose errors aren't in that spread.", "in_another_continuum": {"ωB97M-V in C-PCM": 4.2}}], "free_energy's_parts_kJ_per_mol": {"ωB97M-V energy in a vacuum": -40.2, "ωB97M-V SMD solvation": 5.8, "B3LYP-D4 nuclear motion, with spin and symmetry": 10.0, "total with no outer waters": -24.3, "ωB97M-V change to the model with outer waters": 7.9, "total with 12 outer waters": -16.4}, "species": [{"species": "[Zn(NH₃)₂(H₂O)₄]²⁺", "spin": "singlet", "coordination_number": 6, "shape": "octahedral", "opposite_each_other": ["H₂O and H₂O", "H₂O and NH₃", "H₂O and NH₃"], "bonds_to_the_centre": [{"donor": "NH₃", "B3LYP-D4_lengths_Å": [2.101, 2.103], "ωB97M-V_bond_orders": [0.17, 0.17]}, {"donor": "H₂O", "B3LYP-D4_lengths_Å": [2.195, 2.195, 2.2, 2.211], "ωB97M-V_bond_orders": [0.09, 0.09, 0.09, 0.09]}], "ωB97M-V_charges_e": {"Zn": 1.55, "NH₃, on average": 0.11, "H₂O, on average": 0.06}, "most_positive_proton": {"on": "O", "ωB97M-V_charge_e": 0.431, "B3LYP-D4_bond_length_Å": 0.971}, "ωB97M-V_levels_eV": {"highest filled": -11.0, "lowest empty": 0.437}, "ωB97M-V_dipole_D": 4.73, "ωB97M-V_SMD_solvation_energy_kJ_per_mol": -857.1, "CCSD_T1_diagnostic": 0.0094, "B3LYP-D4_zero_point_energy_kJ_per_mol": 453.8, "symmetry_number": 2, "searched": {"relaxations by the learned potential": 352, "constitutions ranked by DFT": 12, "forms that DFT began to relax": 12}, "other_forms": [{"form": "[Zn(NH₃)₂(H₂O)₃]²⁺", "spin": "singlet", "shape": "trigonal bipyramidal", "donors": {"NH₃": 2, "H₂O": 3}, "free_energy_above_it_with_no_outer_waters_kJ_per_mol": {"ωB97M-V": -6.8, "PBE0-D3(BJ)": -10.3, "r²SCAN-D4": -5.0, "LC-ωPBE-D3(BJ)": -13.8}}, {"form": "[Zn(NH₃)₂(H₂O)₂]²⁺", "spin": "singlet", "shape": "tetrahedral", "donors": {"NH₃": 2, "H₂O": 2}, "free_energy_above_it_with_no_outer_waters_kJ_per_mol": {"ωB97M-V": -2.7, "PBE0-D3(BJ)": -8.7, "r²SCAN-D4": 2.4, "LC-ωPBE-D3(BJ)": -15.1}}], "forms_compared_with_outer_waters": {"about": "Each is from its own search, and as DFT left it. Their free energies are by ωB97M-V and the learned potential's vibrations, and are unsure by about 10 kJ/mol. ", "forms": [{"form": "[Zn(NH₃)₂(H₂O)₄]²⁺", "spin": "singlet", "shape": "octahedral", "donors": {"NH₃": 2, "H₂O": 4}, "free_energy_kJ_per_mol": 0}, {"form": "[Zn(NH₃)₂(H₂O)₃]²⁺", "spin": "singlet", "shape": "trigonal bipyramidal", "donors": {"NH₃": 2, "H₂O": 3}, "free_energy_kJ_per_mol": 10}]}, "its_clusters_with_outer_waters": [{"hydrogen_bonds_given_to_the_outer_waters": 9, "hydrogen_bonds_taken_from_them": 4, "ωB97M-V_charge_on_them_e": 0.36, "B3LYP-D4_bonds_to_the_centre_Å": {"NH₃": [2.121, 2.126], "H₂O": [2.174, 2.203, 2.207, 2.217]}, "ωB97M-V_chemical_potential_less_that_with_no_outer_waters_kJ_per_mol": -7.8}]}, {"species": "NH₃", "spin": "singlet", "most_positive_proton": {"on": "N", "ωB97M-V_charge_e": 0.304, "B3LYP-D4_bond_length_Å": 1.023}, "ωB97M-V_most_negative_donor's_charge_e": -0.91, "ωB97M-V_levels_eV": {"highest filled": -10.225, "lowest empty": 1.528}, "ωB97M-V_dipole_D": 2.06, "ωB97M-V_SMD_solvation_energy_kJ_per_mol": -13.8, "CCSD_T1_diagnostic": 0.0081, "B3LYP-D4_zero_point_energy_kJ_per_mol": 88.7, "symmetry_number": 3, "searched": {"relaxations by the learned potential": 88, "constitutions ranked by DFT": 1, "forms that DFT began to relax": 1}, "its_clusters_with_outer_waters": [{"hydrogen_bonds_given_to_the_outer_waters": 0, "hydrogen_bonds_taken_from_them": 1, "ωB97M-V_charge_on_them_e": -0.11, "ωB97M-V_chemical_potential_less_that_with_no_outer_waters_kJ_per_mol": 13.4}, {"hydrogen_bonds_given_to_the_outer_waters": 0, "hydrogen_bonds_taken_from_them": 1, "ωB97M-V_charge_on_them_e": -0.12, "ωB97M-V_chemical_potential_less_that_with_no_outer_waters_kJ_per_mol": 7.4}, {"hydrogen_bonds_given_to_the_outer_waters": 1, "hydrogen_bonds_taken_from_them": 1, "ωB97M-V_charge_on_them_e": -0.1, "ωB97M-V_chemical_potential_less_that_with_no_outer_waters_kJ_per_mol": 12.0}]}, {"species": "[Zn(NH₃)₃(H₂O)₃]²⁺", "spin": "singlet", "coordination_number": 6, "shape": "distorted octahedral", "opposite_each_other": ["H₂O and NH₃", "H₂O and NH₃", "H₂O and NH₃"], "bonds_to_the_centre": [{"donor": "NH₃", "B3LYP-D4_lengths_Å": [2.119, 2.119, 2.12], "ωB97M-V_bond_orders": [0.16, 0.16, 0.16]}, {"donor": "H₂O", "B3LYP-D4_lengths_Å": [2.255, 2.257, 2.258], "ωB97M-V_bond_orders": [0.08, 0.08, 0.08]}], "ωB97M-V_charges_e": {"Zn": 1.54, "NH₃, on average": 0.1, "H₂O, on average": 0.05}, "most_positive_proton": {"on": "O", "ωB97M-V_charge_e": 0.426, "B3LYP-D4_bond_length_Å": 0.97}, "ωB97M-V_levels_eV": {"highest filled": -10.969, "lowest empty": 0.494}, "ωB97M-V_dipole_D": 4.15, "ωB97M-V_SMD_solvation_energy_kJ_per_mol": -834.3, "CCSD_T1_diagnostic": 0.0092, "B3LYP-D4_zero_point_energy_kJ_per_mol": 487.3, "symmetry_number": 3, "searched": {"relaxations by the learned potential": 352, "constitutions ranked by DFT": 11, "forms that DFT began to relax": 11}, "other_forms": [{"form": "[Zn(NH₃)₃(H₂O)₂]²⁺", "spin": "singlet", "shape": "trigonal bipyramidal", "donors": {"NH₃": 3, "H₂O": 2}, "free_energy_above_it_with_no_outer_waters_kJ_per_mol": {"ωB97M-V": -13.7, "PBE0-D3(BJ)": -17.6, "r²SCAN-D4": -12.2, "LC-ωPBE-D3(BJ)": -21.8}}, {"form": "[Zn(NH₃)₃(H₂O)]²⁺", "spin": "singlet", "shape": "tetrahedral", "donors": {"NH₃": 3, "H₂O": 1}, "free_energy_above_it_with_no_outer_waters_kJ_per_mol": {"ωB97M-V": -19.7, "PBE0-D3(BJ)": -26.1, "r²SCAN-D4": -15.9, "LC-ωPBE-D3(BJ)": -33.1}}], "B3LYP-D4_harmonic_wavenumbers_cm⁻¹": "65i 37i 45 70 81 90 94 96 112 118 120 127 140 143 144 189 191 258 339 339 360 372 376 384 466 476 497 529 541 546 577 580 582 1195 1196 1200 1572 1577 1580 1584 1585 1586 1586 1587 1589 3454 3454 3455 3565 3566 3566 3567 3568 3568 3758 3758 3758 3836 3836 3836", "B3LYP-D4_atoms_Å": "Zn 0.000 0.000 0.000; N 0.558 1.711 1.120; H -0.179 2.422 1.131; H 0.761 1.488 2.098; H 1.395 2.162 0.743; N -1.537 0.855 -1.182; H -2.442 0.847 -0.704; H -1.668 0.352 -2.064; H -1.345 1.830 -1.426; N -1.185 -0.987 1.453; H -0.693 -1.779 1.874; H -1.453 -0.367 2.221; H -2.054 -1.358 1.060; O 1.430 0.535 -1.664; O -0.053 -1.911 -1.199; O 1.878 -0.988 0.763; H 2.353 0.497 -1.369; H 0.230 -1.754 -2.114; H 2.022 -0.882 1.716; H 1.859 -1.948 0.618; H 1.316 1.430 -2.019; H -0.931 -2.316 -1.274", "forms_compared_with_outer_waters": {"about": "Each is from its own search, and as DFT left it. Their free energies are by ωB97M-V and the learned potential's vibrations, and are unsure by about 10 kJ/mol. ", "forms": [{"form": "[Zn(NH₃)₃(H₂O)₃]²⁺", "spin": "singlet", "shape": "octahedral", "donors": {"NH₃": 3, "H₂O": 3}, "free_energy_kJ_per_mol": 0}, {"form": "[Zn(NH₃)₃(H₂O)₂]²⁺", "spin": "singlet", "shape": "trigonal bipyramidal", "donors": {"NH₃": 3, "H₂O": 2}, "free_energy_kJ_per_mol": 7}, {"form": "[Zn(NH₃)₃(H₂O)]²⁺", "spin": "singlet", "shape": "tetrahedral", "donors": {"NH₃": 3, "H₂O": 1}, "free_energy_kJ_per_mol": 15}]}, "its_clusters_with_outer_waters": [{"hydrogen_bonds_given_to_the_outer_waters": 7, "hydrogen_bonds_taken_from_them": 2, "ωB97M-V_charge_on_them_e": 0.31, "B3LYP-D4_bonds_to_the_centre_Å": {"NH₃": [2.139, 2.144, 2.144], "H₂O": [2.195, 2.232, 2.255]}, "ωB97M-V_chemical_potential_less_that_with_no_outer_waters_kJ_per_mol": 2.0}], "the_first_cluster's_B3LYP-D4_atoms_Å": "Zn 0.000 0.000 0.000; N 0.623 1.458 1.435; H -0.057 2.213 1.547; H 0.766 1.048 2.360; H 1.507 1.898 1.170; N -1.241 1.283 -1.188; H -2.166 1.421 -0.773; H -1.395 0.926 -2.134; H -0.825 2.211 -1.290; N -1.606 -0.824 1.158; H -1.315 -1.668 1.655; H -1.959 -0.174 1.864; H -2.406 -1.086 0.577; O 1.639 0.629 -1.378; O -0.351 -1.698 -1.441; O 1.398 -1.401 0.949; H 2.562 0.403 -1.086; H 0.065 -1.428 -2.293; H 2.224 -1.039 1.348; H 1.662 -2.163 0.393; H 1.617 1.615 -1.426; H -1.315 -1.771 -1.654; O 3.822 2.272 2.575; H 3.008 2.649 2.940; H 3.856 2.585 1.632; O 1.612 -3.476 -0.942; H 0.743 -3.045 -1.131; H 1.414 -4.392 -0.694; O 1.039 -0.729 -3.651; H 1.688 -1.468 -3.678; H 1.362 -0.135 -2.929; O 2.875 -2.800 -3.272; H 2.451 -3.173 -2.459; H 2.947 -3.539 -3.896; O 4.053 2.882 -0.073; H 4.204 1.958 -0.371; H 3.202 3.134 -0.495; O -2.929 -1.549 -2.296; H -3.319 -2.348 -2.682; H -2.579 -1.032 -3.062; O 4.179 0.148 -0.625; H 4.156 -0.213 0.288; H 4.611 -0.524 -1.208; O -0.354 4.532 0.181; H -1.204 4.065 0.154; H -0.117 4.551 1.121; O 1.604 3.366 -1.335; H 1.638 3.866 -2.164; H 0.886 3.784 -0.796; O 5.214 -1.633 -2.415; H 4.416 -2.111 -2.749; H 5.791 -2.324 -2.055; O -1.598 -0.018 -4.145; H -0.661 -0.319 -4.126; H -1.831 0.064 -5.082; O 3.693 -0.383 2.043; H 3.726 0.565 2.339; H 4.205 -0.892 2.689"}], "run_times": ["a search by a learned potential (OrbMol-v2, with a cheap continuum), with single points by B3LYP-D4 in C-PCM water in PySCF, 4 runs (3 to 22 atoms): 18 to 185 s each on 8 vCPUs (AMD EPYC, Intel Xeon).", "relaxation of the likeliest forms by B3LYP-D4 in C-PCM water, in PySCF, 5 runs (19 to 22 atoms): 107 to 408 s each on 8 vCPUs (AMD EPYC).", "a search by a learned potential (OrbMol-v2, with a cheap continuum), with single points and forces by B3LYP-D4 in C-PCM water in PySCF, 2 runs (21 to 22 atoms): 258 to 270 s each on 8 vCPUs (AMD EPYC).", "relaxation of the likeliest forms by B3LYP-D4 in C-PCM water, in PySCF, 2 runs (3 to 4 atoms): 17 to 23 s each on 4 vCPUs (AMD EPYC).", "vibrations by B3LYP-D4 in C-PCM water, in PySCF, 3 runs (3 to 15 atoms): 5 to 406 s each on 4 vCPUs (AMD EPYC).", "def2-TZVPD single points in PySCF, in four functionals in SMD water, and in ωB97M-V also in C-PCM and a vacuum, 11 runs (3 to 22 atoms): 11 to 469 s each on 4 vCPUs (AMD EPYC, Intel Xeon).", "vibrations by B3LYP-D4 in C-PCM water, in PySCF, 5 runs (16 to 22 atoms): 132 to 504 s each on 16 vCPUs (AMD EPYC).", "a search of outer waters by a learned potential (OrbMol-v2, with a cheap continuum), 9 runs (40 to 58 atoms): 514 to 1,267 s each on 32 vCPUs (AMD EPYC).", "relaxation with outer waters by B3LYP-D4 in C-PCM water, in PySCF, 9 runs (40 to 58 atoms): 252 to 1,005 s each on 16 vCPUs (AMD EPYC, Intel Xeon).", "def2-TZVPD single points in PySCF, in three functionals in SMD water, 6 runs (52 to 58 atoms): 769 to 1,265 s each on 16 vCPUs (AMD EPYC, Intel Xeon).", "vibrations with outer waters by B3LYP-D4 in C-PCM water, in PySCF, 7 runs (40 to 58 atoms): 763 to 2,939 s each on 32 vCPUs (AMD EPYC, Intel Xeon).", "def2-TZVPD single points in PySCF, in three functionals in SMD water, 3 runs (40 atoms): 663 to 699 s each on 8 vCPUs (AMD EPYC).", "a search for forms with more bound waters by a learned potential (OrbMol-v2, with a cheap continuum), with single points by B3LYP-D4 in C-PCM water in PySCF (22 atoms): 68 s on 8 vCPUs (AMD EPYC)."]}